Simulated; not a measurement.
{"formula": "Ag2ZnSnTe4", "space_group": "I-4", "property": "surface energy and band edges", "of": {"face": "(1 1 0)", "terminations": ["AgSnTe2, with AgZnTe2 at 2.26 Å beneath it as cut", "AgZnTe2, with AgSnTe2 at 2.26 Å beneath it as cut"]}, "method": {"name": "r²SCAN+rVV10 on a slab, with HSE06 for the band edges that are marked so", "program": "dft", "known_error": "We haven't tested such a face's values against measurement."}, "notes": ["The surface stress is rough: in our test on one face of a metal, it went from 0.8 to 1.9 N/m with the mesh and the thickness.", "The cut breaks 3.6 Ag–Te (2.76 to 2.78 Å), 1.8 Sn–Te (2.78 Å) and 1.8 Zn–Te (2.63 Å) bonds per nm², for the two new faces together.", "The slab's two sides differ, so its energy and stress are their means, and any pair of numbers is in the order of the terminations.", "The slab is bare and stoichiometric. A learned potential (PET-OMat) chose its cut and starting positions, from which r²SCAN+rVV10 relaxed it, with its middle held. A reconstruction may have been missed.", "The remaining notes are on the crystal's structure and ground state.", "The ground state's two gaps alone don't show whether spin–orbit coupling has inverted the bands.", "r²SCAN+rVV10 puts Cu's and Ag's filled d levels too high, so such a compound's gap is typically 0.6 to 1.1 eV too narrow, and can close.", "With spin–orbit coupling a gap in r²SCAN+rVV10 is usually too narrow, unless the bands are inverted, so it needn't be nearer the real one than the gap without."], "caution": "Some of these results are doubtful; see the notes after them.", "structure": {"cell": {"a": 6.388, "c": 12.38}, "sites": [["Ag", "2a", 0, 0, 0], ["Ag", "2c", 0, 0.5, 0.25], ["Zn", "2b", 0, 0, 0.5], ["Sn", "2d", 0, 0.5, 0.75], ["Te", "8g", 0.241, 0.2419, 0.3806]], "relaxed_in": "r²SCAN+rVV10", "starting_structure": "a calculated one, made by putting other elements into a structure from the Materials Project or the Crystallography Open Database and relaxing it with the learned potential PET-OMat", "slab": {"atoms": 40, "thickness_A": 22.6, "surface_cell": {"a": 7.66, "b": 7.66, "gamma": 107.8}}}, "values": {"mean_surface_energy_J_per_m2": 0.47, "ionisation_energy_eV": null, "electron_affinity_eV": null, "mean_tensile_surface_stress_averaged_over_directions_N_per_m": 0.6, "outer_atoms_move_out_from_slab_middle_A": [{"Te": {"least": 0.11, "greatest": 0.45}, "Sn": -0.99, "Ag": -0.67}, {"Te": {"least": -0.06, "greatest": 0.47}, "Zn": -0.64, "Ag": -0.73}]}, "ground_state": {"method": "r²SCAN+rVV10", "program": "dft", "energy_above_hull_meV_per_atom": 18, "magnetic_order": "none"}, "notes_on_the_results": {"notes": ["Once relaxed, the slab seems to have an electric field inside, which tilts its levels from one face to the other. So its levels are unreliable, and aren't given as values.", "Relaxing forms new Ag–Sn bonds of 2.92 Å.", "It moves Sn atoms by up to 1.3 Å, so the values are of a face that has rearranged, and may no longer end as it was cut.", "The slab has no gap, because its faces have states of their own or charge passes between them. Moments or a larger reconstruction could open a gap and lower the energy.", "The values leave out spin–orbit coupling, which takes the crystal's gap from 0.43 to 0.25 eV, and can move both band edges. If it inverts the bands, the real face may have states that cross the gap."]}, "run_times": {"this_property": ["The learned potential PET-OMat, first guess at the structure, which DFT may not use (8 atoms): 8 s on 4 vCPUs (Intel Xeon).", "The learned potential PET-OMat, screening and relaxations of candidate slabs, 4 runs (at most 128 atoms): from 38 s (1 face) to 6.0 min (14 faces) on 16 vCPUs, summing to 9.6 min.", "r²SCAN+rVV10 single point, 33 runs: from 25 s (24 atoms, 9 k-points, cell with vacuum) to 7.6 min (80 atoms, 24 k-points, cell with vacuum) on 16 vCPUs, summing to 69 min.", "r²SCAN+rVV10 single point, 5 runs (8 atoms): from 32 s (128 k-points) to 5.0 min (891 k-points) on 4 vCPUs, summing to 7.6 min.", "r²SCAN+rVV10 relaxation in a fixed cell (24 atoms, 9 k-points, cell with vacuum, 10 steps): 4.3 min on 4 vCPUs (Intel Xeon 6975P-C).", "r²SCAN+rVV10 relaxation in a fixed cell, 4 runs (cell with vacuum): from 60 s (24 atoms, 25 k-points, 5 steps) to 2.5 min (40 atoms, 25 k-points, 5 steps) on 16 vCPUs (AMD EPYC), summing to 7.5 min.", "HSE06 single point with band energies (8 atoms, 75 k-points, bands at 1 k-point): 34 s on 16 vCPUs (AMD EPYC).", "HSE06 single point, 2 runs: 99 s (8 atoms, 75 k-points) and 17 min (24 atoms, 9 k-points, cell with vacuum) on 16 vCPUs (AMD EPYC).", "HSE06 single point (48 atoms, 4 k-points, cell with vacuum): 53 min on 32 vCPUs (AMD EPYC).", "r²SCAN+rVV10 single point with band energies (8 atoms, 75 k-points, bands at 1 k-point): 11 s on 4 vCPUs (AMD EPYC).", "r²SCAN+rVV10 single point with band energies (64 atoms, 16 k-points, bands at 14 k-points, cell with vacuum): 2.5 min on 16 vCPUs (AMD EPYC).", "Together these used 58 vCPU-hours.", "These runs were for 8 cuts of its faces together."]}}